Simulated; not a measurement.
{"formula": "RbLi6BiO6", "space_group": "R-3m", "property": "relaxed structure and formation energy", "method": {"name": "r²SCAN", "program": "dft", "known_error": "On oxides and halides in our tests, it missed measured formation enthalpies by 0.07 eV per atom and volumes by 1% on average. Its competing phases and elements may have used any of our builds. Put on one zero, their energies agreed within 0.13 meV per atom in nine of ten, but about one magnetic run in fifty ended in another state."}, "notes": ["A learned potential took the relaxation's first steps, and DFT finished it. No distortion of lower symmetry was looked for, except any that an order of spins or orbitals brings, so the crystal may be unstable against one.", "The values with spin–orbit coupling rest on a further run, with no atom moved. All the others leave it out. In our tests on four compounds of Pb, formation energies lay 0.12 eV per atom below measured enthalpies on average without the coupling, and 0.03 below with it.", "The hull is built from a list of measured and predicted phases of these elements, in the same method. Most of those were relaxed by a learned potential and then loosely by DFT, which in a few left the potential's cell as it was.", "Without spin–orbit coupling, which lowers free atoms of Tl, Pb, Bi and Po, the cohesive energy is too high.", "The formation energy is relative to bcc Rb, bcc Li, rhombohedral Bi and O₂ molecules.", "Our list of phases has no other structure of this formula, so none was compared.", "The gap in r²SCAN is typically 20 to 30% too narrow, by our tests."], "values": {"formation_energy_eV_per_atom": -1.832, "energy_above_hull_meV_per_atom": 0, "cohesive_energy_eV_per_atom": 3.94, "band_gap_eV": 2.31, "gap_is_direct": true, "least_direct_gap_eV": 2.31, "density_g_per_cm3": 4.75, "volume_Å3_per_atom": 10.79, "magnetic_order": "none", "formation_energy_with_spin_orbit_eV_per_atom": -1.799, "band_gap_with_spin_orbit_eV": 2.34, "least_direct_gap_with_spin_orbit_eV": 2.34, "dimensions_of_bonding": 3, "is_polar": false, "nearest_neighbours_Å": {"Li–O": 1.96, "Bi–O": 2.13, "Rb–Li": 3.03}, "neighbours": {"Rb": "12 Li at 3.03 Å and 12 O (6 at 3.07 and 6 at 3.11 Å) [distorted RbO₁₂ icosahedron]", "Li": "4 O (2 at 1.96 and 2 at 1.98 Å), 5 Li (2 at 2.45, 1 at 2.63 and 2 at 2.91 Å), 1 Bi at 2.91 Å and 2 Rb at 3.03 Å", "Bi": "6 O at 2.13 Å [BiO₆ octahedron, angles 86 to 94°]", "O": "4 Li (2 at 1.96 and 2 at 1.98 Å), 1 Bi at 2.13 Å and 2 Rb at 3.07 and 3.11 Å"}, "shortest_distances_of_other_pairs_Å": {"Rb–Bi": 3.67}, "lowest_mixture_of_other_formulas": [{"formula": "Li7BiO6", "space_group": "P1", "share_of_atoms": 0.667, "formation_energy_eV_per_atom": -1.826, "structure_is_from": "the Materials Project"}, {"formula": "Rb3BiO4", "space_group": "P-1", "share_of_atoms": 0.191, "formation_energy_eV_per_atom": -1.397, "structure_is_by_analogy": true}, {"formula": "Li2O", "space_group": "Fm-3m", "share_of_atoms": 0.143, "formation_energy_eV_per_atom": -1.982, "structure_is_from": "the Materials Project"}], "energy_above_that_mixture_meV_per_atom": -65}, "structure": {"cell": {"a": 8.448, "c": 7.331}, "sites": [["Rb", "3a", 0, 0, 0], ["Li", "18g", 0.3443, 0, 0.5], ["Bi", "3b", 0, 0, 0.5], ["O", "18h", 0.1235, 0.8765, 0.6545]], "relaxed_in": "r²SCAN", "before_relaxation": {"source": "a calculated one, made by putting other elements into a structure from the Materials Project or the Crystallography Open Database and relaxing it with the learned potential PET-OMat", "space_group": "R-3m", "cell": {"a": 8.572, "c": 7.408}, "sites": [["Rb", "3a", 0, 0, 0], ["Li", "18g", 0.3432, 0, 0.5], ["Bi", "3b", 0, 0, 0.5], ["O", "18h", 0.1244, 0.8756, 0.6549]]}}, "notes_on_the_results": {"notes": ["Through its 4 O, Li shares edges with 3 Li and 1 Bi, and corners with 6 Li (Li–O–Li 95 to 140°) and 2 Bi. Through its 6 O, Bi shares edges with 6 Li, and corners with 12 Li. That count leaves out Rb.", "The relaxed crystal is itself among the listed phases, one built by analogy with a form of KLi₆BiO₆.", "No moments survive from a start with parallel spins.", "The band gap is direct, at Γ."]}, "run_times": {"relaxation_and_ground_state": ["The learned potential PET-MAD, first guess at the structure, which DFT may not use (14 atoms): 16 s on 4 vCPUs (Intel Xeon).", "r²SCAN single point, 3 runs (14 atoms): from 7 s (54 k-points) to 14 s (80 k-points, spin-polarised) on 4 vCPUs (Intel Xeon), summing to 32 s.", "r²SCAN relaxation (14 atoms, 80 k-points, 6 steps): 8 s on 4 vCPUs (Intel Xeon).", "r²SCAN single point with band energies, 2 runs (14 atoms, 80 k-points): 7 s (bands at 14 k-points) and 16 s (bands at 63 k-points) on 4 vCPUs (Intel Xeon).", "r²SCAN+SOC single point with band energies (14 atoms, 54 k-points, bands at 8 k-points): 5 s on 16 vCPUs (AMD EPYC).", "Together these used 6.6 vCPU-minutes."]}}